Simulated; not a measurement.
{"formula": "PdAu2Sb4", "space_group": "C2/m", "property": "Mössbauer parameters", "of": {"nucleus": "121Sb"}, "method": {"name": "r²SCAN", "program": "dft", "known_error": "In our tests its isomer shifts missed 16 measured ones by 0.5 mm/s on average, and its quadrupole couplings missed 83 measured ones of various elements, three of them Sb's, by 10% in the median."}, "notes": ["The parameters are for atoms at rest. Velocities are for the γ ray of 37.13 keV. The coupling is eQVzz, for the ground level's tabulated quadrupole moment Q of −543 mb (Stone, IAEA, INDC(NDS)-0833, 2021). A site's number counts its element's sites in the structure's order.", "The isomer shift is against InSb, from the density at the nucleus by a straight line that is fitted to the measured shifts of 16 sites. In our tests that line put InSb itself at +0.47 mm/s, and not at zero. How well it ranks similar crystals hasn't been tested.", "Spin–orbit coupling is left out, which can move the gradients at and beside Au and Sb. In our tests it moved some heavy elements' by next to nothing, and Bi's in Bi₂Se₃ by over half."], "structure": {"cell": {"a": 12.923, "b": 4.269, "c": 7.257, "beta": 124.18}, "sites": [["Pd", "2a", 0, 0, 0], ["Au", "4i", 0.2738, 0, 0.2848], ["Sb", "4i", 0.0996, 0, 0.4528], ["Sb", "4i", 0.3682, 0, 0.0121]], "relaxed_in": "r²SCAN", "starting_structure": "a calculated one from the Alexandria database"}, "values": {"sites": {"Sb1": {"isomer_shift_mm_per_s": -1.76, "quadrupole_coupling_mm_per_s": 4.39, "Vzz_1e21_V_per_m2": -10.0, "asymmetry": 0.38, "Vzz_axis": "along b"}, "Sb2": {"isomer_shift_mm_per_s": -2.16, "quadrupole_coupling_mm_per_s": -3.35, "Vzz_1e21_V_per_m2": 7.64, "asymmetry": 0.47, "Vzz_axis": "at 67° to its shortest bond (to Pd)"}}, "mean_isomer_shift_mm_per_s": -1.96}, "ground_state": {"method": "r²SCAN", "program": "dft", "energy_above_hull_meV_per_atom": 34, "magnetic_order": "none"}, "notes_on_the_results": {"notes": ["By Löwdin's projections, Sb1's valence shell holds 1.79 s and 3.34 p electrons, of which the p orbital along the axis of Vzz holds 1.19 electrons, and the two across it 1.07 each on average; Sb2's valence shell holds 1.81 s and 3.33 p electrons, of which the p orbital along the axis of Vzz holds 1.05 electrons, and the two across it 1.14 each on average. These counts move charge from anions to cations, so they compare only between sites with like neighbours, and to about 0.03 electron. In our tests an imbalance of under 0.2 electron followed the gradient poorly. In a few test crystals an s electron was worth about −19 mm/s of shift, and a p electron +1."]}, "run_times": {"this_property": ["r²SCAN single point with electric field gradients, 2 runs (7 atoms): 15 s (1,215 k-points) and 24 s (2,400 k-points) on 16 vCPUs (AMD EPYC).", "r²SCAN single point (7 atoms, 540 k-points): 12 s on 16 vCPUs (AMD EPYC).", "Together these used 14 vCPU-minutes."]}}